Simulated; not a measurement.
{"formula": "Gd3MnB7", "space_group": "Cmcm", "property": "electric field gradients and quadrupole couplings", "method": {"name": "r²SCAN", "program": "dft", "known_error": "In our tests on 74 crystals, none a known magnet or with a U, 83 quadrupole couplings lay typically 10% from the measured ones, but small ones can be far off, and in four salts with nearly degenerate d orbitals Fe's Mössbauer splittings were mostly 1.6 to 3 times too large."}, "notes": ["The gradients are for atoms at rest. Vzz is the tensor's principal value of largest size. A coupling is the size of eQVzz/h, for the isotope's tabulated quadrupole moment Q (Stone, IAEA, INDC(NDS)-0833, 2021). A site's number counts its element's sites in the structure's order.", "Spin–orbit coupling is left out, which can move the gradients at and beside Gd. In our tests it moved some heavy elements' by next to nothing, and Bi's in Bi₂Se₃ by over half.", "The gradient at Gd1 and Gd2 is less sure than the known error says: in our tests on three metals, Gd's was 0.4 to 1.6 times the measured one.", "The gradients are those of the magnetic state, whose order, uneven filling of the orbitals or slight distortion can give a site a gradient or an asymmetry that the structure's symmetry forbids. Where it makes a site's atoms differ, the largest is given. An NQR line leaves out the hyperfine field of that order, which would split it.", "The remaining notes are on the crystal's structure and ground state.", "r²SCAN can give a metal moments that are too large, or that the real one lacks, and can choose the wrong order."], "caution": "Some of these results are doubtful; see the notes after them.", "values": {"sites": {"Gd1": {"Vzz_1e21_V_per_m2": -13.1, "asymmetry": 0.91, "isotope": "155Gd", "quadrupole_coupling_size_MHz": 403, "highest_NQR_line_MHz": 228}, "Gd2": {"Vzz_1e21_V_per_m2": 8.84, "asymmetry": 0.44, "isotope": "155Gd", "quadrupole_coupling_size_MHz": 272, "highest_NQR_line_MHz": 140}, "Mn": {"Vzz_1e21_V_per_m2": 4.26, "asymmetry": 0.14, "isotope": "55Mn", "quadrupole_coupling_size_MHz": 34.0, "highest_NQR_line_MHz": 10.2}, "B1": {"Vzz_1e21_V_per_m2": -0.78, "asymmetry": 0.88, "Vzz_axis": "along c", "isotope": "11B", "quadrupole_coupling_size_MHz": 0.768, "highest_NQR_line_MHz": 0.43}, "B2": {"Vzz_1e21_V_per_m2": -0.18, "asymmetry": 0.77, "Vzz_axis": "at 87° to its shortest bond (to B)", "isotope": "11B", "quadrupole_coupling_size_MHz": 0.181, "highest_NQR_line_MHz": 0.099}, "B3": {"Vzz_1e21_V_per_m2": 0.4, "asymmetry": 0.37, "Vzz_axis": "along a", "isotope": "11B", "quadrupole_coupling_size_MHz": 0.393, "highest_NQR_line_MHz": 0.201}, "B4": {"Vzz_1e21_V_per_m2": -0.7, "asymmetry": 0.24, "Vzz_axis": "at 19° to its shortest bond (to B)", "isotope": "11B", "quadrupole_coupling_size_MHz": 0.687, "highest_NQR_line_MHz": 0.347}}}, "structure": {"cell": {"a": 3.424, "b": 16.007, "c": 9.43}, "sites": [["Gd", "4c", 0, 0.244, 0.25], ["Gd", "8f", 0, 0.1049, 0.5621], ["Mn", "4c", 0, 0.0554, 0.25], ["B", "4c", 0, 0.4633, 0.25], ["B", "8f", 0, 0.2733, 0.5301], ["B", "8f", 0, 0.3689, 0.6527], ["B", "8f", 0, 0.4769, 0.5989]], "relaxed_in": "r²SCAN", "starting_structure": "a calculated one from the Materials Project"}, "ground_state": {"method": "r²SCAN", "program": "dft", "energy_above_hull_meV_per_atom": 13, "magnetic_order": "ferrimagnetic"}, "notes_on_the_results": {"notes": ["By Löwdin's projections, B1's p orbital along the axis of Vzz holds 0.88 electrons, and the two across it 0.87 each on average; B3's p orbital along the axis of Vzz holds 0.86 electrons, and the two across it 0.84 each on average; B4's p orbital along the axis of Vzz holds 0.87 electrons, and the two across it 0.84 each on average. These counts move charge from anions to cations, so they compare only between sites with like neighbours, and to about 0.03 electron. In our tests an imbalance of under 0.2 electron followed the gradient poorly.", "At Gd1, Gd2 and Mn, a coarser mesh of k-points may change the gradient by up to a quarter, or by 0.04 × 10²¹ V/m² where it is small.", "Where the asymmetry is near 1, Vzz's sign and axis say little."]}, "run_times": {"this_property": ["r²SCAN single point with electric field gradients, 2 runs (22 atoms, spin-polarised): 83 s (360 k-points) and 2.6 min (800 k-points) on 16 vCPUs (AMD EPYC).", "r²SCAN single point (22 atoms, 432 k-points, spin-polarised): 91 s on 16 vCPUs (AMD EPYC).", "Together these used 88 vCPU-minutes."]}}